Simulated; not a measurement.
{"formula": "Ba2LaMg9", "space_group": "R-3m", "property": "plasma frequency and Fermi velocity", "method": {"name": "r²SCAN", "program": "The DFT code and BoltzTraP2 26.3.1", "known_error": "In our tests on 28 metals, its plasma frequencies missed the measured ones by 13% in the median and were mostly too high, most of all in the magnets Fe and FeSn, at 1.7 and 2.6 times the measured."}, "notes": ["BoltzTraP2 interpolated the bands from 1248 irreducible k-points. The sums over the Fermi surface are at 300 K, without spin–orbit coupling. The plasma frequency is Drude's, unscreened. All electrons are taken to have one mean free path λ, which isn't calculated. Correlations that make electrons heavier are left out."], "structure": {"cell": {"a": 6.342, "c": 31.055}, "sites": [["Ba", "6c", 0, 0, 0.1421], ["La", "3a", 0, 0, 0], ["Mg", "3b", 0, 0, 0.5], ["Mg", "6c", 0, 0, 0.3338], ["Mg", "18h", 0.1667, 0.8333, 0.2548]], "relaxed_in": "r²SCAN", "starting_structure": "a calculated one from the Alexandria database"}, "values": {"plasma_frequency_eV": 3.06, "rms_fermi_velocity_1e5_m_per_s": 3.58, "resistivity_times_mean_free_path_1e-16_ohm_m2": 20.3, "lowest_plasma_frequency_eV": 2.92, "highest_plasma_frequency_eV": 3.12, "resistivity_times_mean_free_path_along_best_axis_1e-16_ohm_m2": 19.3, "resistivity_times_mean_free_path_along_worst_axis_1e-16_ohm_m2": 22.5}, "ground_state": {"method": "r²SCAN", "program": "dft", "energy_above_hull_meV_per_atom": 50, "magnetic_order": "none"}, "notes_on_the_results": {"notes": ["The plasma frequency is 3.12 eV in the ab plane and 2.92 along c, with a root mean square of 3.06. On their own k-mesh, these sums have 0.84 states per eV and atom at the Fermi level.", "The resistivity times λ is 19.3 × 10⁻¹⁶ Ω m² in the ab plane and 22.5 along c, with a harmonic mean of 20.3."]}, "run_times": {"this_property": ["r²SCAN single point with band energies (12 atoms, 108 k-points, bands at 32 k-points): 17 s on 4 vCPUs (AMD EPYC).", "r²SCAN single point with band energies, 8 runs (12 atoms, 108 k-points): from 11 s (bands at 88 k-points) to 50 s (bands at 1,248 k-points) on 16 vCPUs (AMD EPYC), summing to 2.8 min.", "BoltzTraP2, band interpolation and Boltzmann transport, 5 runs (12 atoms, 8 bands): from 3 s (32 irreducible k-points) to 14 s (1,248 irreducible k-points) on 4 vCPUs (AMD EPYC), summing to 28 s.", "Together these used 48 vCPU-minutes."]}}